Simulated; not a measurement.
{"subject": "A step of wet etching: the Si–N bond of Si(NH₂)₂F–NHSiH₃, attacked in water by water, helped by ethylenediamine, with 3 further water molecules", "context": "The cluster is a free molecule that stands for one site of silicon nitride, with no lattice to hold it. The etchant is met in amine etchants and strippers. Clusters and etchants are crossed systematically, so this needn't be a workable etch, and one step's rate isn't a film's etch rate.", "cluster_smiles": "N[Si:1](N)(F)[NH:2][SiH3]", "etchant_smiles": "[OH2:3].NCCN", "numbered_atoms": "1 is the centre, 2 leaves it, and 3 or an atom like it attacks. Protons on N, O, S and halogens are free to move, so the names are of the starting forms.", "total_charge": 0, "method": {"search": "A learned potential (OrbMol-v2), with a correction for the solvent that we fitted to DFT, searched at random for the complexes, intermediates and saddles, with protons passing directly or by way of the other molecules. It kept only paths on which the named etchant breaks the named bond, though a water may bind the centre too, and which leave the cluster's other bonds whole. So an attack by another of the molecules, on another bond or on a capping group may be faster. Most of that search ran on a quicker network that we taught to copy the potential, which then refined the lowest. All structures are closed shells, so no path by way of radicals, or of the solid's own electrons and holes, was searched.", "structures_and_vibrations": "B3LYP-D4 in PySCF, in a C-PCM continuum of water with SMD's radii (but at least 2 Å for metals), then converged the lowest candidates, followed each saddle downhill to both its ends by relaxations in short steps, and gave the vibrations, by differences of its forces. Its basis is def2-SVP on H to F, and def2-TZVP on heavier atoms without the main groups' f functions, with diffuse functions on N, chalcogens and halogens. Every structure, vibration and energy here is from DFT or beyond. ", "energies": "Final energies are single points by PySCF, in the def2-TZVPD basis with density fitting, in SMD's continuum of water at 25 °C, with SMD18's radii for Br and I and at least 2 Å for each metal. Elements past Kr have def2's scalar-relativistic core potentials, and there is no other relativity, no spin–orbit coupling and no counterpoise correction. The second continuum is C-PCM, with 1.2 times the van der Waals radii (1.32 Å for H, and at least 2.4 Å for metals) and no surface tensions. The values in a vacuum are on the same structures. There most ions with two or more negative charges don't bind their last electrons, which only the basis holds in. CCSD(T) is a composite estimate of its basis limit in a vacuum, with ωB97M-V's solvation energy added: Hartree–Fock in quadruple zeta, MP2's correlation extrapolated from triple and quadruple zeta (both by PySCF), and Psi4's DLPNO-CCSD(T) less its local MP2 in triple zeta, with its normal cut-offs, but for a tight one on pairs and looser ones on triples. The bases are jun-cc-pV(n+d)Z for H, B to F and Al to Cl, cc-pwCVnZ for the d block, and aug-cc-pwCVnZ less its highest diffuse shell for the heavier p block, with core potentials from Cu on. The d block's outer cores and the heavier p block's d shells are correlated, and other cores are frozen. On 14 small reactions of ours, the local approximation was 0.014 eV (0.6% of their mean size) from canonical CCSD(T) on average, and at most 0.04 eV (3%), and bound every complex a little too weakly.", "charges_and_bond_orders": "Charges, Wiberg's bond orders (both in intrinsic atomic orbitals) and frontier levels are ωB97M-V's in SMD. Atoms are numbered by their lines in that point's own structure, and angles are in degrees.", "free_energies": "A free energy adds to each method's energy the zero-point and thermal terms of a rigid rotor and harmonic oscillator, with Grimme's free-rotor entropy for soft modes, at 1 mol/L. Each state is the lowest arrangement that was found for it, with no symmetry number or entropy of conformers, so values are for one bond. Changes of conformer and of hydrogen bonds, the moves of protons away from an intermediate's centre or within the reactants' and products' complexes, and a metal's uptake of water are all taken to be fast.", "barriers_and_rates": "The barrier is the largest rise in free energy along the path, from the separate reactants, their complex, or any intermediate that is reached before that rise's top. B3LYP-D4, with estimated thermal terms, judges which minima off the path are so reached. But where such a minimum seemed deep enough to raise the barrier, and its way in lay within about 30 kJ/mol of that top, ωB97M-V at 25 °C settles it for all methods. Every method's barrier is along the path that is lowest by ωB97M-V, which needn't be its own lowest. Rates are Eyring's, with no tunnelling or recrossing. The continuum is that of pure water at 25 °C at every temperature, which is a rough stand-in for a hot or concentrated bath, and its own entropy is counted in the energy. Bringing molecules together costs a gas's entropy here, so a barrier from the separate reactants probably grows too fast with temperature, by roughly 15 kJ/mol in 100 K, and these rates give no reliable activation energy."}, "known_errors": "These calculations missed their check against measurements, in every method. On 31 measured rates of molecules in water, ωB97M-V's barriers are 13 kJ/mol (17%) off on average, which is over a hundredfold in rate. It orders 49 of 53 clearly different pairs of molecules' rates rightly, but its differences are about as far off as the measured ones are large. Against 19 etch rates of Si, Ge and their compounds, each taken as one site's barrier, it's 27 kJ/mol (30%) off, and orders only 16 of 21 clear pairs rightly, so it doesn't predict selectivities. Its 22 activation energies are 30 kJ/mol (51%) too low on average. No molecule tested an oxidation, fluoride's attack on Si, or any bond of Si or Ge but Si–O, and nothing tested HfO₂, ZrO₂, a low-k film or any III–V compound but AlN. For Si–N bonds, ωB97M-V's barriers are 38 kJ/mol (40%) too low on average against six etch rates of silicon nitride, and they wrongly make it faster than silica in dilute HF. Water's own path also runs in such a bath, so a barrier above water's doesn't mean that this etchant slows the step. In our own tests, three new searches in place of the one, with an earlier and less thorough way of following them up, moved 102 barriers by 4 kJ/mol (6%) on average, 13 of them by over 10, and by at most 26. Converging and vibrating the structures again in a triple-zeta basis on every atom moved 21 smaller cases' barriers by 1.2 kJ/mol (1.4%) on average, and by at most 4. The forces leave out the grid's response. Adding it, on a finer grid, moved 34 structures' free energies by 0.3 kJ/mol on average (0.4% of a typical barrier), and by at most 3.", "separate_reactants": {"about": "The zero of every level is the cluster alone at 1 mol/L, and the etchant together with its waters at 1 mol/L, each in the continuum.", "cluster": {"centre": "Si2", "centre's_charge": 1.85, "centre's_neighbours": [{"atoms": "Si2–N5", "group": "NH(Si), which leaves", "length_ang": 1.715, "bond_order": 0.76, "charge": -1.21, "hydrogen_bonds_accepted": 0}, {"atoms": "Si2–N1", "group": "NH₂", "length_ang": 1.704, "bond_order": 0.82, "charge": -1.06, "hydrogen_bonds_accepted": 0, "angle_from_the_leaving_atom": 121}, {"atoms": "Si2–N3", "group": "NH₂", "length_ang": 1.691, "bond_order": 0.86, "charge": -1.05, "hydrogen_bonds_accepted": 0, "angle_from_the_leaving_atom": 106}, {"atoms": "Si2–F4", "group": "F", "length_ang": 1.635, "bond_order": 0.59, "charge": -0.6, "hydrogen_bonds_accepted": 0, "angle_from_the_leaving_atom": 104}], "highest_filled_eV": -9.524, "lowest_empty_eV": 0.815}, "etchant_with_its_waters": {"molecules": "C₂H₈N₂ + 4 H₂O", "highest_filled_eV": -9.673}}, "mechanism": "associative: the centre takes a new group, and the bond breaks afterwards", "lowest_path_found": [{"point": "the reactants' complex", "molecules": "Si₂H₈N₃F + C₂H₈N₂ + 4 H₂O", "free_energy_at_25_C_kJ_per_mol": {"ωB97M-V": 21.1, "PBE0-D3(BJ)": 16.1, "r²SCAN-D4": 17.8, "LC-ωPBE-D3(BJ)": 22.0, "ωB97M-V in C-PCM": 26.7}, "energy_without_thermal_terms_by_ωB97M-V_kJ_per_mol": -36.1, "centre": "Si2", "centre's_charge": 1.85, "centre's_neighbours": [{"atoms": "Si2–N5", "group": "NH(Si), which leaves", "length_ang": 1.711, "bond_order": 0.79, "charge": -1.2, "hydrogen_bonds_accepted": 0}, {"atoms": "Si2–N1", "group": "NH₂", "length_ang": 1.714, "bond_order": 0.8, "charge": -1.03, "hydrogen_bonds_accepted": 1, "angle_from_the_leaving_atom": 119}, {"atoms": "Si2–N3", "group": "NH₂", "length_ang": 1.705, "bond_order": 0.82, "charge": -1.03, "hydrogen_bonds_accepted": 1, "angle_from_the_leaving_atom": 108}, {"atoms": "Si2–F4", "group": "F", "length_ang": 1.633, "bond_order": 0.6, "charge": -0.59, "hydrogen_bonds_accepted": 0, "angle_from_the_leaving_atom": 106}]}, {"point": "saddle 1", "what": "Between the two ends of its descents, Si2–O12 forms.", "unstable_mode_per_cm": "108i", "that_mode_mostly_changes": ["Si2–O12"], "free_energy_at_25_C_kJ_per_mol": {"ωB97M-V": 45.1, "PBE0-D3(BJ)": 46.8, "r²SCAN-D4": 43.8, "LC-ωPBE-D3(BJ)": 48.7, "ωB97M-V in C-PCM": 43.6}, "energy_without_thermal_terms_by_ωB97M-V_kJ_per_mol": -16.9, "centre": "Si2", "centre's_charge": 1.84, "centre's_neighbours": [{"atoms": "Si2–N5", "group": "NH(Si), which leaves", "length_ang": 1.719, "bond_order": 0.76, "charge": -1.2, "hydrogen_bonds_accepted": 0}, {"atoms": "Si2–N1", "group": "NH₂", "length_ang": 1.709, "bond_order": 0.83, "charge": -1.05, "hydrogen_bonds_accepted": 0, "angle_from_the_leaving_atom": 119}, {"atoms": "Si2–N3", "group": "NH₂", "length_ang": 1.733, "bond_order": 0.76, "charge": -1.01, "hydrogen_bonds_accepted": 1, "angle_from_the_leaving_atom": 118}, {"atoms": "Si2–F4", "group": "F", "length_ang": 1.647, "bond_order": 0.57, "charge": -0.61, "hydrogen_bonds_accepted": 0, "angle_from_the_leaving_atom": 100}, {"atoms": "Si2–O12", "group": "OH₂", "length_ang": 2.702, "bond_order": 0.1, "charge": -0.83, "hydrogen_bonds_accepted": 0, "angle_from_the_leaving_atom": 79}]}, {"point": "intermediate 1", "what": "an adduct", "molecules": "Si₂H₁₀N₃OF + C₂H₈N₂ + 3 H₂O", "free_energy_at_25_C_kJ_per_mol": {"ωB97M-V": 31.1, "PBE0-D3(BJ)": 30.1, "r²SCAN-D4": 24.6, "LC-ωPBE-D3(BJ)": 29.0, "ωB97M-V in C-PCM": 31.7}, "energy_without_thermal_terms_by_ωB97M-V_kJ_per_mol": -40.6, "centre": "Si2", "centre's_charge": 1.78, "centre's_neighbours": [{"atoms": "Si2–N5", "group": "NH(Si), which leaves", "length_ang": 1.744, "bond_order": 0.72, "charge": -1.18, "hydrogen_bonds_accepted": 0}, {"atoms": "Si2–N1", "group": "NH₂", "length_ang": 1.765, "bond_order": 0.7, "charge": -1.0, "hydrogen_bonds_accepted": 1, "angle_from_the_leaving_atom": 115}, {"atoms": "Si2–N3", "group": "NH₂", "length_ang": 1.727, "bond_order": 0.8, "charge": -1.04, "hydrogen_bonds_accepted": 0, "angle_from_the_leaving_atom": 121}, {"atoms": "Si2–F4", "group": "F", "length_ang": 1.732, "bond_order": 0.46, "charge": -0.65, "hydrogen_bonds_accepted": 0, "angle_from_the_leaving_atom": 90}, {"atoms": "Si2–O12", "group": "OH₂", "length_ang": 1.907, "bond_order": 0.4, "charge": -0.75, "hydrogen_bonds_accepted": 0, "angle_from_the_leaving_atom": 90}]}, {"point": "saddle 2", "what": "Between the two ends of its descents, H34 moves from O12 to N8.", "unstable_mode_per_cm": "252i", "that_mode_mostly_changes": ["N8–H34", "O12–H34"], "free_energy_at_25_C_kJ_per_mol": {"ωB97M-V": 36.5, "PBE0-D3(BJ)": 28.8, "r²SCAN-D4": 23.2, "LC-ωPBE-D3(BJ)": 33.1, "ωB97M-V in C-PCM": 38.0}, "energy_without_thermal_terms_by_ωB97M-V_kJ_per_mol": -40.7, "centre": "Si2", "centre's_charge": 1.79, "centre's_neighbours": [{"atoms": "Si2–N5", "group": "NH(Si), which leaves", "length_ang": 1.744, "bond_order": 0.73, "charge": -1.19, "hydrogen_bonds_accepted": 0}, {"atoms": "Si2–N1", "group": "NH₂", "length_ang": 1.761, "bond_order": 0.73, "charge": -1.01, "hydrogen_bonds_accepted": 1, "angle_from_the_leaving_atom": 120}, {"atoms": "Si2–N3", "group": "NH₂", "length_ang": 1.761, "bond_order": 0.72, "charge": -0.99, "hydrogen_bonds_accepted": 1, "angle_from_the_leaving_atom": 120}, {"atoms": "Si2–F4", "group": "F", "length_ang": 1.734, "bond_order": 0.47, "charge": -0.67, "hydrogen_bonds_accepted": 0, "angle_from_the_leaving_atom": 93}, {"atoms": "Si2–O12", "group": "OH₂", "length_ang": 1.878, "bond_order": 0.42, "charge": -0.77, "hydrogen_bonds_accepted": 0, "angle_from_the_leaving_atom": 88}], "other_changing_bonds": [{"atoms": "N8–H34", "length_ang": 1.421, "bond_order": 0.33}, {"atoms": "O12–H34", "length_ang": 1.117, "bond_order": 0.52}]}, {"point": "intermediate 2", "what": "an adduct", "molecules": "Si₂H₉N₃OF⁻ + C₂H₉N₂⁺ + 3 H₂O", "free_energy_at_25_C_kJ_per_mol": {"ωB97M-V": 17.0, "PBE0-D3(BJ)": 13.7, "r²SCAN-D4": 9.3, "LC-ωPBE-D3(BJ)": 11.2, "ωB97M-V in C-PCM": 22.2}, "energy_without_thermal_terms_by_ωB97M-V_kJ_per_mol": -57.4, "centre": "Si2", "centre's_charge": 1.77, "centre's_neighbours": [{"atoms": "Si2–N5", "group": "NH(Si), which leaves", "length_ang": 1.761, "bond_order": 0.7, "charge": -1.18, "hydrogen_bonds_accepted": 0}, {"atoms": "Si2–N1", "group": "NH₂", "length_ang": 1.757, "bond_order": 0.74, "charge": -1.0, "hydrogen_bonds_accepted": 1, "angle_from_the_leaving_atom": 120}, {"atoms": "Si2–N3", "group": "NH₂", "length_ang": 1.776, "bond_order": 0.69, "charge": -1.0, "hydrogen_bonds_accepted": 1, "angle_from_the_leaving_atom": 116}, {"atoms": "Si2–F4", "group": "F", "length_ang": 1.782, "bond_order": 0.42, "charge": -0.66, "hydrogen_bonds_accepted": 0, "angle_from_the_leaving_atom": 87}, {"atoms": "Si2–O12", "group": "OH", "length_ang": 1.774, "bond_order": 0.54, "charge": -0.88, "hydrogen_bonds_accepted": 2, "angle_from_the_leaving_atom": 93}], "imaginary_modes_counted_as_real_per_cm": ["38i"]}, {"point": "saddle 3", "what": "Between the two ends of its descents, H25 moves from N8 to N5.", "unstable_mode_per_cm": "1108i", "that_mode_mostly_changes": ["N5–H25", "N8–H25"], "free_energy_at_25_C_kJ_per_mol": {"ωB97M-V": 30.9, "PBE0-D3(BJ)": 23.5, "r²SCAN-D4": 15.8, "LC-ωPBE-D3(BJ)": 25.7, "ωB97M-V in C-PCM": 43.6}, "energy_without_thermal_terms_by_ωB97M-V_kJ_per_mol": -43.5, "centre": "Si2", "centre's_charge": 1.78, "centre's_neighbours": [{"atoms": "Si2–N5", "group": "NH₂(Si), which leaves", "length_ang": 1.917, "bond_order": 0.5, "charge": -1.06, "hydrogen_bonds_accepted": 0}, {"atoms": "Si2–N1", "group": "NH₂", "length_ang": 1.754, "bond_order": 0.74, "charge": -1.0, "hydrogen_bonds_accepted": 1, "angle_from_the_leaving_atom": 91}, {"atoms": "Si2–N3", "group": "NH₂", "length_ang": 1.753, "bond_order": 0.74, "charge": -1.0, "hydrogen_bonds_accepted": 1, "angle_from_the_leaving_atom": 92}, {"atoms": "Si2–F4", "group": "F", "length_ang": 1.781, "bond_order": 0.43, "charge": -0.64, "hydrogen_bonds_accepted": 1, "angle_from_the_leaving_atom": 178}, {"atoms": "Si2–O7", "group": "OH", "length_ang": 1.689, "bond_order": 0.69, "charge": -0.91, "hydrogen_bonds_accepted": 0, "angle_from_the_leaving_atom": 91}], "other_changing_bonds": [{"atoms": "N5–H25", "length_ang": 1.306, "bond_order": 0.43}, {"atoms": "N8–H25", "length_ang": 1.307, "bond_order": 0.42}]}, {"point": "intermediate 3", "what": "an adduct", "molecules": "Si₂H₁₀N₃OF + C₂H₈N₂ + 3 H₂O", "free_energy_at_25_C_kJ_per_mol": {"ωB97M-V": 16.1, "PBE0-D3(BJ)": 12.5, "r²SCAN-D4": 11.5, "LC-ωPBE-D3(BJ)": 12.4, "ωB97M-V in C-PCM": 22.9}, "energy_without_thermal_terms_by_ωB97M-V_kJ_per_mol": -59.6, "centre": "Si2", "centre's_charge": 1.81, "centre's_neighbours": [{"atoms": "Si2–N5", "group": "NH₂(Si), which leaves", "length_ang": 2.002, "bond_order": 0.41, "charge": -0.96, "hydrogen_bonds_accepted": 0}, {"atoms": "Si2–N1", "group": "NH₂", "length_ang": 1.749, "bond_order": 0.75, "charge": -1.01, "hydrogen_bonds_accepted": 1, "angle_from_the_leaving_atom": 89}, {"atoms": "Si2–N3", "group": "NH₂", "length_ang": 1.745, "bond_order": 0.75, "charge": -1.01, "hydrogen_bonds_accepted": 1, "angle_from_the_leaving_atom": 90}, {"atoms": "Si2–F4", "group": "F", "length_ang": 1.72, "bond_order": 0.49, "charge": -0.66, "hydrogen_bonds_accepted": 0, "angle_from_the_leaving_atom": 179}, {"atoms": "Si2–O7", "group": "OH", "length_ang": 1.686, "bond_order": 0.69, "charge": -0.91, "hydrogen_bonds_accepted": 0, "angle_from_the_leaving_atom": 86}]}, {"point": "saddle 4", "what": "Between the two ends of its descents, Si2–N5 breaks.", "unstable_mode_per_cm": "140i", "that_mode_mostly_changes": ["Si2–N5"], "free_energy_at_25_C_kJ_per_mol": {"ωB97M-V": 15.3, "PBE0-D3(BJ)": 16.9, "r²SCAN-D4": 11.9, "LC-ωPBE-D3(BJ)": 18.0, "ωB97M-V in C-PCM": 19.5}, "energy_without_thermal_terms_by_ωB97M-V_kJ_per_mol": -44.1, "note": "By ωB97M-V, with the thermal terms, it lies under a neighbouring minimum, and so is no barrier from that side.", "centre": "Si2", "centre's_charge": 1.84, "centre's_neighbours": [{"atoms": "Si2–N5", "group": "NH₂(Si), which leaves", "length_ang": 2.475, "bond_order": 0.19, "charge": -0.99, "hydrogen_bonds_accepted": 0}, {"atoms": "Si2–N1", "group": "NH₂", "length_ang": 1.735, "bond_order": 0.76, "charge": -1.01, "hydrogen_bonds_accepted": 1, "angle_from_the_leaving_atom": 84}, {"atoms": "Si2–N3", "group": "NH₂", "length_ang": 1.736, "bond_order": 0.75, "charge": -1.01, "hydrogen_bonds_accepted": 1, "angle_from_the_leaving_atom": 81}, {"atoms": "Si2–F4", "group": "F", "length_ang": 1.668, "bond_order": 0.55, "charge": -0.63, "hydrogen_bonds_accepted": 0, "angle_from_the_leaving_atom": 177}, {"atoms": "Si2–O7", "group": "OH", "length_ang": 1.631, "bond_order": 0.79, "charge": -0.94, "hydrogen_bonds_accepted": 0, "angle_from_the_leaving_atom": 81}], "other_imaginary_modes_counted_as_real_per_cm": ["3i"]}, {"point": "the products' complex", "molecules": "SiH₇N₂O₂F + C₂H₈N₂ + SiH₅N + 2 H₂O", "free_energy_at_25_C_kJ_per_mol": {"ωB97M-V": -40.0, "PBE0-D3(BJ)": -37.1, "r²SCAN-D4": -45.1, "LC-ωPBE-D3(BJ)": -38.7, "ωB97M-V in C-PCM": -37.3}, "energy_without_thermal_terms_by_ωB97M-V_kJ_per_mol": -113.1, "centre": "Si2", "centre's_charge": 1.85, "centre's_neighbours": [{"atoms": "Si2–N5", "group": "NH₂(Si), which leaves", "length_ang": 4.164, "bond_order": 0, "charge": -1.02, "hydrogen_bonds_accepted": 1}, {"atoms": "Si2–N1", "group": "NH₃", "length_ang": 1.957, "bond_order": 0.43, "charge": -0.78, "hydrogen_bonds_accepted": 0}, {"atoms": "Si2–N3", "group": "NH₂", "length_ang": 1.747, "bond_order": 0.74, "charge": -1.02, "hydrogen_bonds_accepted": 1}, {"atoms": "Si2–F4", "group": "F", "length_ang": 1.729, "bond_order": 0.49, "charge": -0.66, "hydrogen_bonds_accepted": 0}, {"atoms": "Si2–O12", "group": "OH", "length_ang": 1.685, "bond_order": 0.69, "charge": -0.93, "hydrogen_bonds_accepted": 0}, {"atoms": "Si2–O13", "group": "OH", "length_ang": 1.661, "bond_order": 0.73, "charge": -0.95, "hydrogen_bonds_accepted": 0}]}], "another_path": {"mechanism": "associative: the centre takes a new group, and the bond breaks afterwards", "points": ["the reactants' complex", "saddle 1", "intermediate 1", "saddle 2", "intermediate 2", {"point": "saddle 5", "what": "Between the two ends of its descents, H31 moves from N11 to N3.", "unstable_mode_per_cm": "1046i", "that_mode_mostly_changes": ["N3–H31", "N11–H31"], "free_energy_at_25_C_kJ_per_mol": {"ωB97M-V": 20.3, "PBE0-D3(BJ)": 12.6, "r²SCAN-D4": 5.0, "LC-ωPBE-D3(BJ)": 15.3, "ωB97M-V in C-PCM": 23.1}, "energy_without_thermal_terms_by_ωB97M-V_kJ_per_mol": -48.7, "centre": "Si2", "centre's_charge": 1.8, "centre's_neighbours": [{"atoms": "Si2–N5", "group": "NH(Si), which leaves", "length_ang": 1.742, "bond_order": 0.76, "charge": -1.18, "hydrogen_bonds_accepted": 0}, {"atoms": "Si2–N1", "group": "NH₂", "length_ang": 1.75, "bond_order": 0.76, "charge": -1.0, "hydrogen_bonds_accepted": 1, "angle_from_the_leaving_atom": 126}, {"atoms": "Si2–N3", "group": "NH₃", "length_ang": 1.819, "bond_order": 0.6, "charge": -0.88, "hydrogen_bonds_accepted": 0, "angle_from_the_leaving_atom": 117}, {"atoms": "Si2–F4", "group": "F", "length_ang": 1.762, "bond_order": 0.43, "charge": -0.66, "hydrogen_bonds_accepted": 0, "angle_from_the_leaving_atom": 89}, {"atoms": "Si2–O12", "group": "OH", "length_ang": 1.785, "bond_order": 0.53, "charge": -0.87, "hydrogen_bonds_accepted": 2, "angle_from_the_leaving_atom": 95}], "other_changing_bonds": [{"atoms": "N3–H31", "length_ang": 1.293, "bond_order": 0.44}, {"atoms": "N11–H31", "length_ang": 1.31, "bond_order": 0.42}]}, {"point": "intermediate 4", "what": "an adduct", "molecules": "Si₂H₁₀N₃OF + C₂H₈N₂ + 3 H₂O", "free_energy_at_25_C_kJ_per_mol": {"ωB97M-V": -25.4, "PBE0-D3(BJ)": -23.3, "r²SCAN-D4": -30.1, "LC-ωPBE-D3(BJ)": -25.6, "ωB97M-V in C-PCM": -26.2}, "energy_without_thermal_terms_by_ωB97M-V_kJ_per_mol": -94.7, "centre": "Si2", "centre's_charge": 1.79, "centre's_neighbours": [{"atoms": "Si2–N5", "group": "NH(Si), which leaves", "length_ang": 1.746, "bond_order": 0.72, "charge": -1.19, "hydrogen_bonds_accepted": 0}, {"atoms": "Si2–N1", "group": "NH₃", "length_ang": 1.992, "bond_order": 0.42, "charge": -0.77, "hydrogen_bonds_accepted": 0, "angle_from_the_leaving_atom": 90}, {"atoms": "Si2–N3", "group": "NH₂", "length_ang": 1.725, "bond_order": 0.81, "charge": -1.05, "hydrogen_bonds_accepted": 0, "angle_from_the_leaving_atom": 123}, {"atoms": "Si2–F4", "group": "F", "length_ang": 1.73, "bond_order": 0.47, "charge": -0.64, "hydrogen_bonds_accepted": 0, "angle_from_the_leaving_atom": 90}, {"atoms": "Si2–O12", "group": "OH", "length_ang": 1.676, "bond_order": 0.69, "charge": -0.91, "hydrogen_bonds_accepted": 2, "angle_from_the_leaving_atom": 116}]}, {"point": "saddle 6", "what": "Between the two ends of its descents, H34 moves from O12 to N8.", "unstable_mode_per_cm": "748i", "that_mode_mostly_changes": ["O12–H34", "N8–H34"], "free_energy_at_25_C_kJ_per_mol": {"ωB97M-V": -9.3, "PBE0-D3(BJ)": -12.7, "r²SCAN-D4": -22.8, "LC-ωPBE-D3(BJ)": -13.8, "ωB97M-V in C-PCM": -4.8}, "energy_without_thermal_terms_by_ωB97M-V_kJ_per_mol": -67.5, "note": "By ωB97M-V, with the thermal terms, it lies under a neighbouring minimum, and so is no barrier from that side.", "centre": "Si2", "centre's_charge": 1.78, "centre's_neighbours": [{"atoms": "Si2–N5", "group": "NH(Si), which leaves", "length_ang": 1.75, "bond_order": 0.71, "charge": -1.19, "hydrogen_bonds_accepted": 0}, {"atoms": "Si2–N1", "group": "NH₃", "length_ang": 2.057, "bond_order": 0.37, "charge": -0.77, "hydrogen_bonds_accepted": 0, "angle_from_the_leaving_atom": 88}, {"atoms": "Si2–N3", "group": "NH₂", "length_ang": 1.734, "bond_order": 0.79, "charge": -1.05, "hydrogen_bonds_accepted": 0, "angle_from_the_leaving_atom": 123}, {"atoms": "Si2–F4", "group": "F", "length_ang": 1.734, "bond_order": 0.46, "charge": -0.65, "hydrogen_bonds_accepted": 0, "angle_from_the_leaving_atom": 90}, {"atoms": "Si2–O12", "group": "O", "length_ang": 1.642, "bond_order": 0.76, "charge": -0.97, "hydrogen_bonds_accepted": 3, "angle_from_the_leaving_atom": 118}], "other_changing_bonds": [{"atoms": "N8–H34", "length_ang": 1.248, "bond_order": 0.47}, {"atoms": "O12–H34", "length_ang": 1.255, "bond_order": 0.38}], "other_imaginary_modes_counted_as_real_per_cm": ["33i"]}, {"point": "intermediate 5", "what": "an adduct", "molecules": "Si₂H₉N₃OF⁻ + C₂H₉N₂⁺ + 3 H₂O", "free_energy_at_25_C_kJ_per_mol": {"ωB97M-V": -0.2, "PBE0-D3(BJ)": -2.6, "r²SCAN-D4": -11.6, "LC-ωPBE-D3(BJ)": -3.7, "ωB97M-V in C-PCM": 5.6}, "energy_without_thermal_terms_by_ωB97M-V_kJ_per_mol": -68.6, "centre": "Si2", "centre's_charge": 1.77, "centre's_neighbours": [{"atoms": "Si2–N5", "group": "NH(Si), which leaves", "length_ang": 1.754, "bond_order": 0.71, "charge": -1.19, "hydrogen_bonds_accepted": 0}, {"atoms": "Si2–N1", "group": "NH₃", "length_ang": 2.086, "bond_order": 0.35, "charge": -0.77, "hydrogen_bonds_accepted": 0, "angle_from_the_leaving_atom": 88}, {"atoms": "Si2–N3", "group": "NH₂", "length_ang": 1.738, "bond_order": 0.78, "charge": -1.05, "hydrogen_bonds_accepted": 0, "angle_from_the_leaving_atom": 122}, {"atoms": "Si2–F4", "group": "F", "length_ang": 1.742, "bond_order": 0.46, "charge": -0.65, "hydrogen_bonds_accepted": 0, "angle_from_the_leaving_atom": 90}, {"atoms": "Si2–O12", "group": "O", "length_ang": 1.626, "bond_order": 0.82, "charge": -1.02, "hydrogen_bonds_accepted": 3, "angle_from_the_leaving_atom": 119}]}, {"point": "saddle 7", "what": "Between the two ends of its descents, H25 moves from N8 to N5.", "unstable_mode_per_cm": "1087i", "that_mode_mostly_changes": ["N5–H25", "N8–H25"], "free_energy_at_25_C_kJ_per_mol": {"ωB97M-V": 31.9, "PBE0-D3(BJ)": 25.0, "r²SCAN-D4": 12.8, "LC-ωPBE-D3(BJ)": 25.7, "ωB97M-V in C-PCM": 42.3}, "energy_without_thermal_terms_by_ωB97M-V_kJ_per_mol": -28.3, "centre": "Si2", "centre's_charge": 1.78, "centre's_neighbours": [{"atoms": "Si2–N5", "group": "NH(Si), which leaves", "length_ang": 1.899, "bond_order": 0.51, "charge": -1.05, "hydrogen_bonds_accepted": 1}, {"atoms": "Si2–N1", "group": "NH₃", "length_ang": 2.056, "bond_order": 0.38, "charge": -0.76, "hydrogen_bonds_accepted": 0, "angle_from_the_leaving_atom": 169}, {"atoms": "Si2–N3", "group": "NH₂", "length_ang": 1.722, "bond_order": 0.82, "charge": -1.04, "hydrogen_bonds_accepted": 0, "angle_from_the_leaving_atom": 94}, {"atoms": "Si2–F4", "group": "F", "length_ang": 1.675, "bond_order": 0.53, "charge": -0.62, "hydrogen_bonds_accepted": 0, "angle_from_the_leaving_atom": 87}, {"atoms": "Si2–O12", "group": "O", "length_ang": 1.608, "bond_order": 0.88, "charge": -1.04, "hydrogen_bonds_accepted": 3, "angle_from_the_leaving_atom": 98}], "other_changing_bonds": [{"atoms": "N5–H25", "length_ang": 1.303, "bond_order": 0.43}, {"atoms": "N8–H25", "length_ang": 1.301, "bond_order": 0.42}], "other_imaginary_modes_counted_as_real_per_cm": ["13i"]}, {"point": "intermediate 6", "what": "an adduct", "molecules": "Si₂H₁₀N₃OF + C₂H₈N₂ + 3 H₂O", "free_energy_at_25_C_kJ_per_mol": {"ωB97M-V": 18.8, "PBE0-D3(BJ)": 17.2, "r²SCAN-D4": 10.5, "LC-ωPBE-D3(BJ)": 17.1, "ωB97M-V in C-PCM": 25.2}, "energy_without_thermal_terms_by_ωB97M-V_kJ_per_mol": -51.8, "centre": "Si2", "centre's_charge": 1.78, "centre's_neighbours": [{"atoms": "Si2–N5", "group": "NH₂(Si), which leaves", "length_ang": 1.996, "bond_order": 0.41, "charge": -0.95, "hydrogen_bonds_accepted": 0}, {"atoms": "Si2–N1", "group": "NH₃", "length_ang": 1.983, "bond_order": 0.43, "charge": -0.76, "hydrogen_bonds_accepted": 0, "angle_from_the_leaving_atom": 172}, {"atoms": "Si2–N3", "group": "NH₂", "length_ang": 1.72, "bond_order": 0.82, "charge": -1.04, "hydrogen_bonds_accepted": 0, "angle_from_the_leaving_atom": 90}, {"atoms": "Si2–F4", "group": "F", "length_ang": 1.663, "bond_order": 0.55, "charge": -0.62, "hydrogen_bonds_accepted": 0, "angle_from_the_leaving_atom": 87}, {"atoms": "Si2–O12", "group": "O", "length_ang": 1.599, "bond_order": 0.9, "charge": -1.09, "hydrogen_bonds_accepted": 2, "angle_from_the_leaving_atom": 92}], "imaginary_modes_counted_as_real_per_cm": ["38i"]}, {"point": "saddle 8", "what": "Between the two ends of its descents, Si2–N5 breaks.", "unstable_mode_per_cm": "135i", "that_mode_mostly_changes": ["Si2–N5"], "free_energy_at_25_C_kJ_per_mol": {"ωB97M-V": 33.8, "PBE0-D3(BJ)": 36.0, "r²SCAN-D4": 27.8, "LC-ωPBE-D3(BJ)": 38.3, "ωB97M-V in C-PCM": 40.9}, "energy_without_thermal_terms_by_ωB97M-V_kJ_per_mol": -25.6, "centre": "Si2", "centre's_charge": 1.84, "centre's_neighbours": [{"atoms": "Si2–N5", "group": "NH₂(Si), which leaves", "length_ang": 2.906, "bond_order": 0.08, "charge": -1.02, "hydrogen_bonds_accepted": 0}, {"atoms": "Si2–N1", "group": "NH₃", "length_ang": 1.865, "bond_order": 0.51, "charge": -0.79, "hydrogen_bonds_accepted": 0, "angle_from_the_leaving_atom": 171}, {"atoms": "Si2–N3", "group": "NH₂", "length_ang": 1.69, "bond_order": 0.85, "charge": -1.05, "hydrogen_bonds_accepted": 0, "angle_from_the_leaving_atom": 80}, {"atoms": "Si2–F4", "group": "F", "length_ang": 1.631, "bond_order": 0.59, "charge": -0.59, "hydrogen_bonds_accepted": 0, "angle_from_the_leaving_atom": 77}, {"atoms": "Si2–O12", "group": "O", "length_ang": 1.568, "bond_order": 1.03, "charge": -1.08, "hydrogen_bonds_accepted": 2, "angle_from_the_leaving_atom": 82}]}, "the products' complex"]}, "a_third_path": {"mechanism": "associative: the centre takes a new group, and the bond breaks afterwards", "points": ["the reactants' complex", {"point": "saddle 9", "what": "Between the two ends of its descents, Si2–O12 forms and H34 moves from O12 to N8.", "unstable_mode_per_cm": "56i", "that_mode_mostly_changes": ["Si2–O12"], "free_energy_at_25_C_kJ_per_mol": {"ωB97M-V": 49.7, "PBE0-D3(BJ)": 48.7, "r²SCAN-D4": 47.0, "LC-ωPBE-D3(BJ)": 51.0, "ωB97M-V in C-PCM": 56.4}, "energy_without_thermal_terms_by_ωB97M-V_kJ_per_mol": -13.1, "centre": "Si2", "centre's_charge": 1.84, "centre's_neighbours": [{"atoms": "Si2–N5", "group": "NH(Si), which leaves", "length_ang": 1.726, "bond_order": 0.75, "charge": -1.18, "hydrogen_bonds_accepted": 1}, {"atoms": "Si2–N1", "group": "NH₂", "length_ang": 1.723, "bond_order": 0.79, "charge": -1.02, "hydrogen_bonds_accepted": 1, "angle_from_the_leaving_atom": 120}, {"atoms": "Si2–N3", "group": "NH₂", "length_ang": 1.729, "bond_order": 0.77, "charge": -1.01, "hydrogen_bonds_accepted": 1, "angle_from_the_leaving_atom": 117}, {"atoms": "Si2–F4", "group": "F", "length_ang": 1.645, "bond_order": 0.57, "charge": -0.6, "hydrogen_bonds_accepted": 0, "angle_from_the_leaving_atom": 99}, {"atoms": "Si2–O12", "group": "OH₂", "length_ang": 2.606, "bond_order": 0.12, "charge": -0.81, "hydrogen_bonds_accepted": 0, "angle_from_the_leaving_atom": 79}]}, "intermediate 2", "saddle 5", "intermediate 4", "saddle 6", "intermediate 5", "saddle 7", "intermediate 6", "saddle 8", "the products' complex"]}, "net_reaction": {"about": "That bond's reaction with the neutral reagent, between separate molecules in the continuum with no explicit water, each at 1 mol/L but for water, which is pure. Against eight measured equilibria, ωB97M-V's net reactions are 28 kJ/mol (109%) too favourable for the four in which HF replaces a borate's OH, and 6 (47%) off on average for the rest.", "smiles": "N[Si](N)(F)N[SiH3] + O >> N[SiH3] + N[Si](N)(O)F", "free_energy_at_25_C_kJ_per_mol": {"ωB97M-V": -39.7, "PBE0-D3(BJ)": -36.4, "r²SCAN-D4": -41.8, "LC-ωPBE-D3(BJ)": -35.8, "CCSD(T)": -38.2, "ωB97M-V in C-PCM": -43.9}, "energy_without_thermal_terms_by_ωB97M-V_kJ_per_mol": -24.5}, "other_saddles_or_held_points": {"about": "These are the structures' own B3LYP-D4 energies, with no thermal terms, above the reactants' complex. None is on the paths above.", "list": [{"between": ["intermediate 4", "an adduct"], "is_a_saddle": true, "energy_kJ_per_mol": 22.7, "changing_bonds_ang": ["N–H 1.23", "N–H 1.39"]}, {"between": ["the products' complex", "an adduct"], "is_a_saddle": true, "energy_kJ_per_mol": 25.5, "changing_bonds_ang": ["N–H 1.24", "Si–N 2.05", "O–H 1.28"]}]}, "starts_in_the_search": 10049, "series": ["Si–NHSiH₃, with NH₂ or F on the centre, in which what changes is the number of F groups on the centre", "Si(NH₂)₂F–NHSiH₃ with each etchant"], "structures_ang": {"the separate cluster": ["N 1.978 -0.869 -0.623", "Si 0.960 0.347 0.002", "N 0.680 -0.005 1.632", "F 1.819 1.703 -0.305", "N -0.572 0.676 -0.695", "Si -2.114 -0.007 -0.296", "H 1.685 -1.843 -0.571", "H 2.507 -0.700 -1.476", "H 1.382 -0.459 2.212", "H -0.009 0.494 2.191", "H -0.570 1.290 -1.511", "H -3.070 0.368 -1.366", "H -2.635 0.493 1.004", "H -2.042 -1.488 -0.196"], "the reactants' complex": ["N 2.340 0.662 0.902", "Si 1.349 2.039 1.147", "N -0.027 1.905 0.149", "F 2.351 3.257 0.725", "N 0.816 2.402 2.732", "Si -0.722 2.272 3.523", "O 2.450 -0.128 -1.856", "N -2.357 -2.321 -0.669", "C -2.078 -2.007 -2.079", "C -0.746 -1.276 -2.242", "N 0.440 -2.002 -1.773", "O 0.808 -1.808 1.904", "O -1.439 -0.466 1.161", "O 0.891 1.835 -2.945", "H 3.319 0.747 1.176", "H 1.963 -0.224 1.261", "H -0.759 2.609 0.246", "H 0.139 1.728 -0.845", "H 1.578 2.644 3.371", "H -1.803 2.562 2.552", "H -0.973 0.928 4.107", "H -0.763 3.261 4.629", "H 1.776 -0.875 -1.854", "H 2.465 0.175 -0.914", "H -3.341 -2.569 -0.551", "H -1.828 -3.145 -0.376", "H -2.082 -2.914 -2.714", "H -2.880 -1.348 -2.450", "H -0.791 -0.318 -1.700", "H -0.604 -1.033 -3.307", "H 0.356 -2.240 -0.783", "H 0.549 -2.884 -2.279", "H -0.035 -1.330 1.686", "H 0.833 -1.843 2.871", "H -1.807 -1.076 0.452", "H -1.031 0.300 0.700", "H 0.162 1.360 -3.370", "H 1.480 1.118 -2.591"], "saddle 1": ["N 0.676 -2.188 -2.670", "Si -0.540 -1.383 -1.779", "N -0.474 -1.758 -0.089", "F -1.904 -2.195 -2.221", "N -0.986 0.210 -2.247", "Si -2.557 0.865 -2.550", "O 2.959 -1.471 0.994", "N 1.075 2.305 0.459", "C -0.308 2.787 0.596", "C -1.259 1.705 1.089", "N -0.888 1.201 2.422", "O 1.633 0.023 -1.004", "O 1.500 -0.074 2.877", "O 1.397 -3.746 0.458", "H 0.530 -2.268 -3.676", "H 1.643 -1.933 -2.486", "H -1.375 -2.028 0.310", "H -0.055 -1.049 0.510", "H -0.225 0.886 -2.251", "H -3.528 0.461 -1.500", "H -3.127 0.432 -3.855", "H -2.442 2.344 -2.560", "H 2.431 -1.007 1.687", "H 2.493 -2.327 0.860", "H 1.657 3.043 0.058", "H 1.473 2.111 1.380", "H -0.375 3.663 1.269", "H -0.656 3.118 -0.395", "H -1.246 0.860 0.387", "H -2.283 2.122 1.076", "H -1.564 0.492 2.717", "H -0.961 1.954 3.111", "H 2.162 -0.516 -0.375", "H 1.388 0.843 -0.479", "H 0.624 0.390 2.673", "H 1.338 -0.574 3.690", "H 0.659 -3.106 0.244", "H 1.116 -4.191 1.272"], "intermediate 1": ["N 1.260 -1.705 -2.369", "Si -0.095 -0.774 -1.728", "N -0.787 0.572 -2.559", "F -1.243 -1.871 -2.420", "N -0.624 -1.224 -0.128", "Si -1.903 -2.295 0.276", "O 2.707 -0.815 0.858", "N 0.517 2.569 0.312", "C -0.886 3.014 0.406", "C -1.818 1.904 0.874", "N -1.444 1.389 2.200", "O 1.178 0.434 -0.981", "O 2.298 -3.215 -0.321", "O 1.008 0.223 2.920", "H 1.019 -2.324 -3.143", "H 2.086 -1.169 -2.634", "H -1.460 0.418 -3.303", "H -0.293 1.452 -2.672", "H -0.186 -0.759 0.663", "H -2.013 -2.311 1.761", "H -1.680 -3.699 -0.163", "H -3.232 -1.886 -0.256", "H 2.638 -1.752 0.530", "H 3.654 -0.622 0.923", "H 1.092 3.322 -0.072", "H 0.889 2.387 1.248", "H -0.976 3.885 1.081", "H -1.208 3.342 -0.594", "H -1.776 1.067 0.163", "H -2.849 2.302 0.854", "H -2.070 0.625 2.458", "H -1.582 2.114 2.909", "H 0.833 1.316 -0.473", "H 1.812 0.006 -0.347", "H 1.869 -2.727 -1.095", "H 1.573 -3.690 0.111", "H 1.518 -0.127 2.164", "H 0.175 0.627 2.551"], "saddle 2": ["N -0.234 -1.847 -2.147", "Si -1.413 -0.755 -1.427", "N -1.799 -0.914 0.283", "F -2.702 -1.847 -1.814", "N -2.113 0.535 -2.370", "Si -1.374 1.973 -2.955", "O 2.472 -0.451 -0.441", "N 0.248 2.231 0.716", "C 0.181 1.891 2.152", "C 0.917 0.604 2.506", "N 2.333 0.629 2.106", "O 0.010 0.397 -1.008", "O 1.437 -3.043 -0.246", "O -0.500 -2.879 1.752", "H -0.638 -2.554 -2.760", "H 0.541 -1.405 -2.639", "H -2.766 -1.182 0.465", "H -1.571 -0.120 0.877", "H -3.025 0.323 -2.772", "H -0.105 1.744 -3.698", "H -1.080 2.980 -1.901", "H -2.334 2.605 -3.903", "H 2.485 -0.005 0.458", "H 2.251 -1.395 -0.264", "H -0.385 3.008 0.512", "H 1.185 2.566 0.475", "H 0.579 2.723 2.759", "H -0.878 1.766 2.421", "H 0.438 -0.251 2.005", "H 0.793 0.452 3.593", "H 2.835 -0.123 2.583", "H 2.779 1.497 2.416", "H 0.927 0.011 -0.905", "H 0.009 1.190 -0.221", "H 0.808 -2.695 -0.941", "H 0.873 -3.062 0.559", "H -0.960 -2.168 1.210", "H -0.223 -2.429 2.564"], "intermediate 2": ["N 1.914 -1.315 -1.826", "Si 0.378 -0.719 -1.217", "N -0.554 0.592 -1.971", "F -0.456 -1.866 -2.295", "N -0.415 -1.549 0.118", "Si -1.264 -3.040 0.016", "O 2.565 -0.616 1.923", "N -0.328 2.393 1.068", "C -1.611 2.143 1.733", "C -2.755 1.939 0.755", "N -2.595 0.717 -0.080", "O 1.213 0.420 -0.144", "O 2.956 -2.909 0.273", "O 3.282 1.899 -0.997", "H 1.892 -1.827 -2.705", "H 2.694 -0.660 -1.832", "H -0.979 0.385 -2.874", "H -0.093 1.500 -2.022", "H -0.110 -1.279 1.051", "H -1.582 -3.460 1.412", "H -0.507 -4.163 -0.602", "H -2.563 -2.937 -0.702", "H 2.040 -0.221 1.169", "H 2.880 -2.230 0.977", "H -0.402 3.213 0.460", "H 0.375 2.632 1.771", "H -1.508 1.248 2.369", "H -1.912 2.975 2.396", "H -2.848 2.794 0.068", "H -3.696 1.844 1.313", "H -1.823 0.786 -0.834", "H -3.470 0.494 -0.569", "H 0.604 1.092 0.272", "H 1.919 -0.755 2.631", "H 2.574 -2.434 -0.514", "H -2.339 -0.105 0.484", "H 4.007 1.680 -0.393", "H 2.517 1.340 -0.683"], "saddle 3": ["N -0.911 1.644 1.787", "Si 0.157 2.163 0.497", "N 0.144 1.384 -1.073", "F -1.155 3.218 -0.083", "N 1.534 0.987 1.129", "Si 3.196 1.149 0.569", "O 1.156 3.506 0.729", "N 0.614 -1.436 0.799", "C 1.104 -2.040 -0.456", "C 0.398 -3.332 -0.850", "N -1.047 -3.131 -1.051", "O -2.457 -0.620 1.139", "O -3.353 1.971 -1.222", "O -1.877 -0.525 -1.647", "H -1.667 2.286 2.017", "H -0.498 1.297 2.651", "H 0.992 0.914 -1.382", "H -0.192 1.968 -1.836", "H 1.557 1.050 2.153", "H 3.196 1.388 -0.892", "H 3.909 2.248 1.260", "H 3.922 -0.119 0.840", "H 0.737 4.340 0.472", "H -1.549 -1.463 -1.530", "H 1.098 -0.234 0.966", "H -0.408 -1.328 0.801", "H 0.980 -1.296 -1.254", "H 2.182 -2.229 -0.341", "H 0.607 -4.115 -0.097", "H 0.838 -3.674 -1.800", "H -1.548 -3.223 -0.165", "H -1.421 -3.863 -1.657", "H -2.434 -0.620 0.159", "H -1.930 0.191 1.372", "H -2.594 2.435 -0.812", "H 0.852 -2.021 1.605", "H -3.020 1.068 -1.380", "H -1.110 0.062 -1.414"], "intermediate 3": ["N -1.395 2.079 1.272", "Si -0.157 2.530 0.121", "N 0.010 1.652 -1.378", "F -1.219 3.659 -0.625", "N 1.089 1.241 1.011", "Si 2.840 1.343 0.652", "O 0.969 3.719 0.520", "N 0.111 -1.433 0.776", "C 1.074 -2.410 0.253", "C 1.382 -2.191 -1.222", "N 0.208 -2.454 -2.072", "O -3.122 -2.068 2.208", "O -3.081 -0.028 0.399", "O -1.757 -0.494 -1.964", "H -2.132 2.770 1.402", "H -1.125 1.711 2.182", "H 0.830 1.071 -1.538", "H -0.170 2.199 -2.218", "H 0.982 1.382 2.023", "H 3.021 1.658 -0.779", "H 3.447 2.374 1.516", "H 3.444 0.023 0.948", "H 0.726 4.602 0.206", "H -1.096 -1.247 -1.977", "H 0.726 0.250 0.853", "H -0.772 -1.488 0.267", "H 2.011 -2.310 0.822", "H 0.726 -3.454 0.390", "H 2.239 -2.835 -1.492", "H 1.697 -1.147 -1.385", "H -0.105 -3.420 -1.941", "H 0.471 -2.378 -3.057", "H -2.337 -2.612 2.048", "H -3.065 -1.339 1.537", "H -2.480 0.703 0.705", "H -0.113 -1.650 1.749", "H -2.680 -0.305 -0.461", "H -1.196 0.296 -1.750"], "saddle 4": ["N -0.383 -0.475 3.104", "Si -0.329 0.020 1.443", "N -1.641 -0.457 0.410", "F -0.846 1.589 1.674", "N 0.335 -2.332 1.052", "Si 1.900 -2.853 1.652", "O 1.131 0.277 0.761", "N 1.847 2.506 -0.515", "C 1.220 2.333 -1.834", "C -0.260 2.697 -1.779", "N -0.949 2.237 -2.991", "O 0.930 -2.121 -1.958", "O -1.171 -0.459 -2.386", "O -2.879 -1.724 3.561", "H 0.261 -1.196 3.423", "H -0.361 0.297 3.772", "H -2.472 0.127 0.514", "H -1.931 -1.432 0.424", "H -0.440 -2.920 1.371", "H 2.082 -4.325 1.555", "H 2.954 -2.184 0.861", "H 2.010 -2.470 3.081", "H 1.353 1.194 0.370", "H -3.342 -1.693 2.710", "H 0.330 -2.340 0.022", "H 2.863 2.429 -0.595", "H 1.716 2.937 -2.617", "H 1.323 1.275 -2.127", "H -0.359 3.788 -1.619", "H -0.724 2.202 -0.911", "H -0.495 2.614 -3.827", "H -1.907 2.592 -3.007", "H 0.786 -2.906 -2.505", "H 0.197 -1.499 -2.207", "H -1.336 -0.381 -1.410", "H 1.662 3.443 -0.148", "H -1.066 0.483 -2.707", "H -2.008 -1.276 3.383"], "the products' complex": ["N -0.660 0.571 2.318", "Si -1.585 -0.457 0.934", "N -2.324 1.013 0.345", "F -2.425 -1.378 -0.265", "N 0.911 -1.251 4.171", "Si 1.506 -2.676 3.377", "O 1.320 2.309 0.725", "N 0.165 -1.106 -2.316", "C 1.278 -0.173 -2.532", "C 1.184 0.690 -3.790", "N -0.011 1.551 -3.763", "O -2.266 -1.349 2.192", "O -0.086 -0.922 0.392", "O -0.555 2.607 -1.231", "H -0.007 1.246 1.893", "H -1.288 1.091 2.937", "H -2.464 1.789 0.990", "H -3.156 0.900 -0.230", "H 0.196 -1.393 4.888", "H 2.416 -2.248 2.288", "H 0.345 -3.412 2.824", "H 2.262 -3.611 4.258", "H 1.914 1.593 0.455", "H -1.187 1.984 -0.787", "H 1.613 -0.608 4.541", "H -0.735 -0.653 -2.486", "H 2.212 -0.756 -2.564", "H 1.345 0.491 -1.655", "H 2.073 1.339 -3.829", "H 1.211 0.044 -4.689", "H 0.071 2.289 -4.464", "H -0.844 1.018 -4.024", "H -2.866 -2.042 1.882", "H 0.219 -1.895 -2.964", "H 0.701 2.420 -0.043", "H -0.029 -1.181 -0.573", "H -0.358 2.218 -2.132", "H -0.096 -0.054 2.926"], "saddle 5": ["N 0.158 0.301 -2.237", "Si -0.776 1.110 -0.999", "N -1.014 0.227 0.574", "F -2.214 0.257 -1.555", "N -1.630 2.615 -1.197", "Si -3.263 2.821 -1.704", "O 2.432 0.079 0.881", "N 1.072 -1.320 2.854", "C 0.869 -2.742 2.538", "C -0.378 -2.994 1.705", "N -0.364 -2.287 0.409", "O 0.719 1.875 -0.394", "O 2.064 -1.614 -1.298", "O 2.738 2.700 -2.002", "H -0.376 -0.097 -3.007", "H 0.954 0.815 -2.610", "H -2.001 0.171 0.833", "H -0.511 0.635 1.364", "H -1.109 3.471 -1.017", "H -3.540 2.338 -3.084", "H -3.544 4.284 -1.690", "H -4.255 2.173 -0.806", "H 1.867 -0.384 1.567", "H 2.342 -1.099 -0.505", "H 0.225 -0.927 3.272", "H 1.799 -1.232 3.566", "H 1.756 -3.103 1.990", "H 0.779 -3.363 3.448", "H -1.274 -2.664 2.258", "H -0.472 -4.080 1.546", "H -0.647 -1.011 0.500", "H -1.074 -2.680 -0.214", "H 0.575 2.553 0.281", "H 1.837 0.738 0.454", "H 1.354 -1.032 -1.674", "H 0.538 -2.384 -0.077", "H 2.387 3.417 -2.550", "H 1.979 2.432 -1.423"], "intermediate 4": ["N 1.508 0.290 -2.343", "Si 1.820 -0.674 -0.628", "N 3.485 -0.813 -1.056", "F 2.095 -1.527 0.852", "N 0.619 -1.855 -1.085", "Si 0.184 -3.259 -0.189", "O -0.117 2.932 -0.672", "N 0.629 0.748 2.791", "C -0.694 0.223 3.172", "C -1.785 0.698 2.213", "N -1.763 0.080 0.880", "O 1.255 0.700 0.147", "O -1.343 0.435 -3.130", "O -2.649 1.655 -1.068", "H 1.891 -0.214 -3.148", "H 0.504 0.439 -2.547", "H 3.926 -0.331 -1.832", "H 4.166 -1.172 -0.393", "H 0.117 -1.734 -1.962", "H -0.409 -2.970 1.144", "H 1.310 -4.207 0.032", "H -0.851 -3.981 -0.981", "H 0.374 2.118 -0.403", "H -3.590 1.880 -1.023", "H 1.359 0.305 3.352", "H 0.676 1.747 3.005", "H -0.648 -0.879 3.155", "H -0.971 0.521 4.200", "H -2.770 0.501 2.664", "H -1.706 1.792 2.093", "H -0.812 0.074 0.504", "H -2.057 -0.896 0.939", "H -1.031 2.622 -0.828", "H 1.093 0.642 1.144", "H -1.887 0.896 -2.445", "H -1.426 0.984 -3.924", "H -2.453 1.017 -0.291", "H 1.950 1.213 -2.338"], "saddle 6": ["N 1.783 -0.465 -2.536", "Si 1.569 -0.924 -0.541", "N 3.296 -1.062 -0.472", "F 1.423 -1.389 1.122", "N 0.535 -2.256 -1.009", "Si -0.085 -3.468 0.041", "O 2.181 2.748 -1.076", "N -0.304 1.299 1.718", "C -1.237 0.377 2.410", "C -2.627 0.323 1.791", "N -2.645 -0.247 0.436", "O 0.885 0.557 -0.350", "O -1.549 3.569 -0.028", "O -1.414 1.264 -1.511", "H 0.875 -0.251 -2.957", "H 2.355 0.376 -2.652", "H 3.884 -1.129 -1.297", "H 3.727 -1.520 0.325", "H 0.305 -2.383 -1.992", "H -0.830 -4.445 -0.802", "H -1.044 -2.957 1.059", "H 0.960 -4.228 0.778", "H 1.722 1.903 -0.794", "H -0.485 1.021 -1.253", "H 0.445 1.573 2.358", "H -0.779 2.166 1.434", "H -0.779 -0.624 2.414", "H -1.349 0.695 3.457", "H -3.260 -0.254 2.490", "H -3.049 1.341 1.746", "H -2.240 -1.186 0.450", "H -3.614 -0.366 0.133", "H 3.082 2.665 -0.732", "H 0.277 0.857 0.705", "H -0.798 4.124 -0.288", "H -1.499 2.779 -0.628", "H -1.929 0.718 -0.843", "H 2.211 -1.201 -3.105"], "intermediate 5": ["N 1.845 -0.499 -2.601", "Si 1.568 -0.899 -0.572", "N 3.296 -1.067 -0.471", "F 1.391 -1.361 1.098", "N 0.537 -2.236 -1.046", "Si -0.087 -3.444 0.003", "O 2.252 2.720 -1.062", "N -0.329 1.349 1.721", "C -1.247 0.416 2.429", "C -2.637 0.332 1.817", "N -2.651 -0.259 0.472", "O 0.906 0.579 -0.423", "O -1.597 3.473 0.058", "O -1.400 1.239 -1.498", "H 0.951 -0.272 -3.043", "H 2.437 0.328 -2.719", "H 3.889 -1.175 -1.287", "H 3.696 -1.542 0.334", "H 0.316 -2.366 -2.030", "H -0.827 -4.426 -0.840", "H -1.055 -2.937 1.016", "H 0.952 -4.203 0.750", "H 1.764 1.871 -0.806", "H -0.465 0.995 -1.229", "H 0.423 1.645 2.351", "H -0.815 2.205 1.403", "H -0.764 -0.572 2.446", "H -1.349 0.762 3.467", "H -3.255 -0.244 2.531", "H -3.075 1.342 1.759", "H -2.251 -1.200 0.502", "H -3.618 -0.376 0.164", "H 3.146 2.608 -0.708", "H 0.174 0.929 0.826", "H -0.934 4.117 -0.232", "H -1.532 2.726 -0.595", "H -1.921 0.696 -0.836", "H 2.268 -1.253 -3.148"], "saddle 7": ["N 0.085 -3.187 1.802", "Si 0.790 -1.340 1.234", "N 1.504 -1.237 2.798", "F 1.580 -2.243 0.064", "N 1.729 0.169 0.566", "Si 3.456 0.080 0.247", "O -2.757 -1.639 2.305", "N 0.548 0.740 -1.682", "C 0.316 2.199 -1.687", "C -0.890 2.641 -2.508", "N -2.142 2.076 -1.978", "O -0.699 -0.864 0.860", "O -1.692 -1.399 -1.490", "O -1.950 1.520 0.822", "H -0.554 -3.133 2.600", "H 0.820 -3.856 2.048", "H 1.999 -0.406 3.107", "H 1.228 -1.819 3.584", "H 1.499 0.992 1.132", "H 4.163 -0.859 1.149", "H 3.655 -0.361 -1.155", "H 4.047 1.433 0.410", "H -1.966 -1.336 1.759", "H -1.431 0.670 0.833", "H 1.166 0.424 -0.582", "H -0.326 0.200 -1.660", "H 1.227 2.685 -2.067", "H 0.181 2.518 -0.643", "H -0.731 2.385 -3.573", "H -0.951 3.738 -2.445", "H -2.303 1.137 -2.347", "H -2.938 2.636 -2.286", "H -1.334 -1.230 -0.559", "H 1.058 0.441 -2.517", "H -3.291 -0.841 2.429", "H -2.604 -1.078 -1.468", "H -2.043 1.748 -0.139", "H -0.448 -3.602 1.034"], "intermediate 6": ["N 0.037 -2.928 0.848", "Si 0.897 -1.153 1.054", "N 1.871 -1.802 2.315", "F 1.472 -1.374 -0.490", "N 1.957 0.537 1.109", "Si 1.391 1.705 2.338", "O -2.189 -0.327 -0.867", "N 1.336 1.589 -1.498", "C 0.128 2.415 -1.396", "C -0.729 2.488 -2.658", "N -1.239 1.161 -3.039", "O -0.488 -0.364 1.179", "O -2.352 -1.308 2.744", "O -1.770 -2.890 -1.526", "H -0.597 -2.944 0.032", "H -0.535 -3.164 1.663", "H 2.549 -1.264 2.845", "H 1.702 -2.707 2.742", "H 1.836 0.980 0.155", "H 0.986 0.994 3.567", "H 2.527 2.606 2.658", "H 0.284 2.500 1.777", "H -1.831 0.227 -1.619", "H -2.590 -3.382 -1.369", "H 2.964 0.353 1.192", "H 1.115 0.651 -1.840", "H 0.433 3.434 -1.111", "H -0.486 2.022 -0.572", "H -0.149 2.962 -3.474", "H -1.593 3.140 -2.453", "H -0.500 0.602 -3.469", "H -1.964 1.253 -3.752", "H -1.614 -0.942 2.155", "H 2.000 1.995 -2.160", "H -1.514 -0.286 -0.126", "H -2.051 -1.146 3.649", "H -1.995 -1.938 -1.322", "H 0.703 -3.695 0.718"], "saddle 8": ["N -0.334 -2.875 0.121", "Si 0.441 -1.284 0.711", "N 1.356 -1.891 1.995", "F 1.327 -1.021 -0.633", "N 2.018 1.061 1.390", "Si 3.719 0.836 1.556", "O -2.470 -0.278 -1.245", "N 1.156 2.034 -1.360", "C -0.169 2.653 -1.398", "C -0.885 2.618 -2.750", "N -1.152 1.241 -3.195", "O -0.744 -0.271 0.875", "O -2.626 -0.867 2.609", "O -2.296 -3.527 2.081", "H -0.819 -2.736 -0.773", "H -1.056 -3.212 0.801", "H 1.839 -1.306 2.668", "H 1.377 -2.878 2.238", "H 1.509 1.448 2.184", "H 4.215 0.141 0.342", "H 4.527 2.083 1.713", "H 3.980 -0.002 2.754", "H -2.006 0.261 -1.946", "H -2.529 -2.590 2.311", "H 1.705 1.515 0.515", "H 1.111 1.042 -1.600", "H -0.069 3.707 -1.089", "H -0.799 2.158 -0.642", "H -0.286 3.185 -3.490", "H -1.851 3.138 -2.649", "H -0.278 0.769 -3.436", "H -1.703 1.253 -4.055", "H -1.915 -0.591 1.948", "H 1.783 2.478 -2.034", "H -1.853 -0.254 -0.471", "H -3.452 -0.494 2.267", "H -3.107 -3.906 1.711", "H 0.336 -3.640 -0.025"], "saddle 9": ["N -0.482 -2.461 -1.789", "Si -1.076 -1.423 -0.549", "N -0.517 -1.829 1.037", "F -2.643 -1.914 -0.448", "N -1.325 0.251 -0.884", "Si -2.750 1.018 -1.522", "O -1.256 1.749 1.757", "N 1.947 1.186 1.104", "C 2.447 2.463 0.571", "C 1.416 3.183 -0.290", "N 0.284 3.680 0.509", "O 1.386 -0.615 -0.831", "O 0.633 -4.903 -0.768", "O -0.763 -4.554 1.670", "H -1.203 -2.836 -2.407", "H 0.285 -2.099 -2.354", "H -1.057 -1.388 1.785", "H 0.469 -1.642 1.215", "H -0.466 0.766 -1.076", "H -2.412 2.441 -1.764", "H -3.871 0.936 -0.554", "H -3.216 0.414 -2.799", "H -1.350 1.108 1.027", "H -0.700 2.473 1.340", "H 2.643 0.774 1.729", "H 1.109 1.333 1.670", "H 2.777 3.147 1.377", "H 3.331 2.250 -0.051", "H 1.023 2.492 -1.053", "H 1.931 4.000 -0.828", "H -0.389 4.149 -0.101", "H 0.610 4.394 1.165", "H 2.026 -1.335 -0.734", "H 1.618 0.052 -0.096", "H 0.278 -4.058 -1.140", "H 0.215 -4.939 0.118", "H -0.690 -3.577 1.478", "H -0.261 -4.686 2.488"]}, "run_times": ["search by a learned potential (OrbMol-v2) plus a model of solvation (38 atoms): 1,122 s on 32 vCPUs (Intel Xeon).", "convergence of saddles, with the descents to their ends, by B3LYP-D4 in C-PCM water, in PySCF, 11 runs (38 atoms): 456 to 1,622 s each on 16 vCPUs (AMD EPYC, Intel Xeon).", "relaxation of the lowest candidates by B3LYP-D4 in C-PCM water, in PySCF, 11 runs (38 atoms): 69 to 835 s each on 16 vCPUs (AMD EPYC, Intel Xeon).", "vibrations by B3LYP-D4 in C-PCM water, in PySCF, 17 runs (38 atoms): 1,070 to 2,308 s each on 32 vCPUs (AMD EPYC, Intel Xeon).", "def2-TZVPD single points in PySCF, in four functionals in SMD water, and in ωB97M-V also in C-PCM and a vacuum, 19 runs (38 atoms): 853 to 1,306 s each on 8 vCPUs (AMD EPYC, Intel Xeon).", "search by a learned potential (OrbMol-v2) plus a model of solvation, 2 runs (14 to 24 atoms): 185 to 1,442 s each on 16 vCPUs (AMD EPYC).", "relaxation of the lowest candidates by B3LYP-D4 in C-PCM water, in PySCF, 4 runs (3 to 14 atoms): 17 to 169 s each on 4 vCPUs (AMD EPYC).", "vibrations by B3LYP-D4 in C-PCM water, in PySCF, 2 runs (14 to 24 atoms): 147 to 399 s each on 16 vCPUs (AMD EPYC).", "relaxation of the lowest candidates by B3LYP-D4 in C-PCM water, in PySCF (24 atoms): 288 s on 8 vCPUs (Intel Xeon).", "search by a learned potential (OrbMol-v2) plus a model of solvation, 3 runs (3 to 10 atoms): 10 to 41 s each on 4 vCPUs (AMD EPYC).", "vibrations by B3LYP-D4 in C-PCM water, in PySCF, 3 runs (3 to 10 atoms): 7 to 106 s each on 4 vCPUs (AMD EPYC).", "def2-TZVPD single points in PySCF, in four functionals in SMD water, and in ωB97M-V also in C-PCM and a vacuum, 5 runs (3 to 24 atoms): 18 to 461 s each on 4 vCPUs (AMD EPYC)."]}